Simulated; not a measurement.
{"formula": "Zr2Ni2InBi", "space_group": "I-42d", "property": "Bader charges", "method": {"name": "r²SCAN, with Bader's analysis of the density", "program": "our DFT code", "known_error": "In our tests on over 100 crystals, our DFT code's and VASP's mean charges of an element differed by 0.01 e in the median, and by about 0.3 e at most, in perchlorates, where our DFT code's match a calculation with all the electrons."}, "notes": ["A Bader charge is not an oxidation state: in a salt it's usually smaller, and in an alloy it also counts how the atoms share the space.", "Our own script averages the atoms' charges, and gives any maximum of the density on a bond between two like atoms of a non-metal or metalloid to those atoms.", "The values leave out spin–orbit coupling.", "The remaining notes are on the crystal's structure and ground state.", "Without spin–orbit coupling, the gap in r²SCAN of a compound of Pb, Bi or Po can be far wider than the real one, as it is in PbTe and Bi₂Te₃."], "structure": {"cell": {"a": 6.171, "c": 12.371}, "sites": [["Zr", "8c", 0, 0, 0.2443], ["Ni", "8d", 0.2502, 0.25, 0.125], ["In", "4a", 0, 0, 0], ["Bi", "4b", 0, 0, 0.5]], "relaxed_in": "r²SCAN", "starting_structure": "a calculated one from the Open Quantum Materials Database"}, "values": {"mean_charges_e": {"Zr": 1.52, "Ni": -1.09, "In": -0.29, "Bi": -0.57}, "mean_basin_volumes_Å3": {"Zr": 15.6, "Ni": 17.6, "In": 23.3, "Bi": 27.9}}, "ground_state": {"method": "r²SCAN", "program": "our DFT code", "energy_above_hull_meV_per_atom": 0, "magnetic_order": "none"}, "run_times": {"this_property": ["Our DFT code, r²SCAN single point with Bader charges (12 atoms, 144 k-points): 29 s on 4 vCPUs (AMD EPYC)."]}}